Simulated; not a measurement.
{"formula": "CaNb2N4", "space_group": "Cmcm", "property": "refractive index and optical absorption", "method": {"name": "r²SCAN by independent particles, moved to HSE06's gap, without excitons, local fields, phonons or spin–orbit coupling", "program": "dft", "known_error": "In our tests on 54 crystals with direct gaps over 1.2 eV, it missed the refractive index measured below the gap by 3% on average, while Abbe numbers were about a quarter too high, and absorption near the edge was often only half the measured."}, "notes": ["The onsets share the error of HSE06's gap. In our tests on 150 semiconductors to which it gave 1 to 4 eV, HSE06 missed the measured gap by 0.3 eV on average, and was up to about 1 eV too narrow in ionic ones."], "structure": {"cell": {"a": 3.093, "b": 10.309, "c": 10.482}, "sites": [["Ca", "4c", 0, 0.1109, 0.25], ["Nb", "8f", 0, 0.3662, 0.0769], ["N", "4a", 0, 0, 0], ["N", "4c", 0, 0.4392, 0.25], ["N", "8f", 0, 0.257, 0.61]], "relaxed_in": "r²SCAN", "starting_structure": "a guess, made by putting other elements into another crystal's structure, and relaxing or resizing it with learned potentials"}, "values": {"refractive_index_at_long_wavelengths": 3.3, "electronic_permittivity": 10.9, "refractive_index_at_589_nm": 4.0, "refractive_index_at_589_nm_by_polarisation": {"along a": 4.71, "along b": 3.43, "along c": 3.76}, "birefringence_at_long_wavelengths": 0.489, "birefringence_at_589_nm": 1.285, "abbe_number": null, "onset_of_direct_absorption_at_1_per_μm_eV": 1.64, "onset_above_band_gap_eV": 0.63, "onset_of_direct_absorption_at_10_per_μm_eV": 2.1, "direct_absorption_at_589_nm_per_μm": 10, "efficiency_of_an_ideal_solar_cell_0.5_μm_thick_by_direct_absorption_percent": 15.8}, "ground_state": {"method": "r²SCAN", "program": "dft", "energy_above_hull_meV_per_atom": 0, "magnetic_order": "none"}, "notes_on_the_results": {"notes": ["Every transition is moved up by 0.58 eV, which makes the least direct gap 1.55 eV, as in HSE06. The band gap in HSE06 is 1.02 eV, and without phonons nothing is absorbed between the two.", "The transition across r²SCAN's least direct gap, at Γ, is weak: its Kane energy 2|p|²/m is 0.02 eV, as a mean over polarisations (0.00 along a, 0.00 along b and 0.06 along c). The first transition at that point whose mean Kane energy is 1 eV or more lies 0.51 eV higher.", "Some polarisation reaches 1 per μm at 1.62 eV, and at 1.98 eV all of them do, a spread of 0.37 eV. By axis, it is first reached at 1.67 eV along a, 1.62 eV along b and 1.98 eV along c.", "Up to 9 eV, the mean ε₂, smoothed by 0.1 eV, has peaks of 12 at 3.5 eV and 8.4 at 7.4 eV.", "Light of 589 nm lies above the direct gap, so the index there is the real part of a complex one, which we haven't tested and which can change fast with the wavelength. The mean index doesn't rise from 656 nm to 486, where it is 3.80 and 3.77, so it has no Abbe number.", "Sunlight (AM1.5G) offers 47.4 mA/cm² above the band gap of 1.02 eV, of which a film 500 nm thick on a mirror, with no reflection at its front, absorbs 24.2 by direct transitions. With only the radiative loss of a perfect absorber with that gap, a film's efficiency would be 15.8%. With so indirect a gap a real film also absorbs with a phonon's help, as silicon does, and could be far more efficient.", "The remaining notes are on the crystal's structure and ground state.", "At its size, the gap in r²SCAN is typically 20 to 40% too narrow, by our tests, and can be under half the real one."]}, "run_times": {"this_property": ["HSE06 single point with band energies (14 atoms, 96 k-points, bands at 2 k-points): 32 s on 16 vCPUs (AMD EPYC).", "HSE06 single point (14 atoms, 96 k-points): 23 s on 16 vCPUs (AMD EPYC).", "r²SCAN single point with independent-particle optics (14 atoms, 192 k-points, 125 bands, k·p interpolation between the k-points): 1.9 min on 4 vCPUs (AMD EPYC).", "r²SCAN single point with independent-particle optics (14 atoms, 192 k-points, 1 k-point for the optics, 48 empty bands): 26 s on 4 vCPUs (AMD EPYC).", "Together these used 24 vCPU-minutes."]}}